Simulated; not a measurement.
{"material": "amorphous Hf₀.₆In₀.₄O₁.₈ on GaN", "family": "amorphous insulators on GaN and silicon carbide", "design": {"channel": "GaN", "host": "Hf", "guest": "In", "share": 0.4, "nitrogen": 0}, "what": "one periodic stack of amorphous Hf₀.₆In₀.₄O₁.₈ and GaN(0001), with two interfaces", "formula": "Ga120Hf24In16H18N120O81", "method": "Quenched from the melt with the learned potential PET-MAD, and partly relaxed in r²SCAN with the channel's inner planes held. The barriers use this stack's line-up, HSE06 edges for the channel, and dielectric-dependent PBE0 edges for the vibrating glass. The channel is two mirrored halves, whose backs are capped with hydrogen and face each other across a gap.", "check_against_measurements": {"summary": "Barriers for holes were compared with 18 photoemission values from three groups, mostly of simple oxides on GaN. A change of insulator within one group's values was 0.63 eV off, against 1.03 eV for predicting no change, but among the metal oxides alone it was hardly better than predicting no change. Barriers for electrons failed the same check (1.6 eV off, no better than no change), and oxynitrides, the interface's own dipole and the other properties are unchecked.", "properties": {"barrier for holes": {"bar": "missed, with an error in a change of 0.63 eV, where 0.5 was allowed and predicting no change gives 1.03", "least_change_taken_as_resolved": "0.65 eV"}}, "failed": {"barrier for electrons": "an error in a change of 1.63 eV, against a bar of 0.50 and 1.60 for predicting no change"}}, "known_limit": "Against 12 measured cases on GaN and SiC, ten of this method's conduction edges were within about 0.8 eV, as often high as low. MgO's was about 3 eV too low, and that of an oxide of Al and Ti 1.5 eV too high. So a change in the barrier for electrons between insulators was no better than predicting none.", "caveats": ["By our own rule, a cell is partly crystallised if its cations' strongest Bragg peak is over half a perfect crystal's. Glassy ones have 0.15 to 0.4 of it, and some lie between.", "The hybrid's gaps of these glasses can miss those of real films by about 2 eV either way. Silica's is 9.9 eV against a measured 8.9 (Afanas'ev and Stesmans, 2000), and MgO's barriers on GaN are 2.3 eV for holes and 0.1 for electrons, against a measured 1.2 and 2.8 (Supardan and colleagues, 2019)."], "against_photoemission": "This very pair wasn't compared. In the check's HfO₂ on GaN, the barrier for holes is 0.31 eV above the median of 2 series of measurements (whose values span 1.3 eV). This design may miss by another amount.", "quench_ps": 13.8, "partly_crystallised": false, "strongest_bragg_peak_of_the_cations": 0.232, "barriers_ev": {"electrons": 0.223, "holes": 1.15}, "r2scan_gap_at_one_k_point_ev": 2.058, "largest_force_left_ev_angstrom": 0.153, "structure_from_learned_potential": {"lattice_angstrom": [[9.567, 5.524, 0.0], [-9.567, 5.524, 0.0], [0.0, 0.0, 45.674]], "sites_fractional": [["Ga", 0.0088, 0.4977, 0.6116], ["Ga", 0.168, 0.833, 0.6145], ["Ga", 0.9986, 0.9967, 0.6148], ["Ga", 0.1665, 0.3304, 0.6163], ["Ga", 0.3343, 0.6628, 0.6154], ["Ga", 0.334, 0.1601, 0.615], ["Ga", 0.4981, 0.4957, 0.6155], ["Ga", 0.6667, 0.8303, 0.6142], ["Ga", 0.5014, 0.9988, 0.616], ["Ga", 0.6661, 0.3262, 0.6131], ["Ga", 0.8348, 0.6672, 0.6122], ["Ga", 0.8335, 0.1636, 0.6148], ["N", 0.1714, 0.6677, 0.6003], ["N", 0.3352, 0.9975, 0.5999], ["N", 0.167, 0.1642, 0.6016], ["N", 0.3315, 0.4953, 0.6006], ["N", 0.4995, 0.8296, 0.6012], ["N", 0.5001, 0.33, 0.601], ["N", 0.6648, 0.6613, 0.6002], ["N", 0.8323, 0.9957, 0.6002], ["N", 0.6689, 0.1635, 0.5997], ["N", 0.8372, 0.4982, 0.6011], ["N", 0.0004, 0.8328, 0.5996], ["N", 0.0028, 0.3296, 0.5997], ["Ga", 0.1683, 0.6678, 0.5574], ["Ga", 0.3341, 0.0, 0.5577], ["Ga", 0.1668, 0.1667, 0.5583], ["Ga", 0.3327, 0.4992, 0.558], ["Ga", 0.4997, 0.8331, 0.5582], ["Ga", 0.4995, 0.333, 0.5579], ["Ga", 0.6657, 0.6658, 0.5575], ["Ga", 0.8332, 0.9993, 0.5577], ["Ga", 0.6669, 0.1655, 0.5575], ["Ga", 0.8337, 0.4996, 0.5574], ["Ga", 0.0006, 0.834, 0.5572], ["Ga", 0.0006, 0.332, 0.5573], ["N", 0.0, 0.5, 0.5434], ["N", 0.1667, 0.8333, 0.5434], ["N", 0.0, 0.0, 0.5434], ["N", 0.1667, 0.3333, 0.5434], ["N", 0.3333, 0.6667, 0.5434], ["N", 0.3333, 0.1667, 0.5434], ["N", 0.5, 0.5, 0.5434], ["N", 0.6667, 0.8333, 0.5434], ["N", 0.5, 0.0, 0.5434], ["N", 0.6667, 0.3333, 0.5434], ["N", 0.8333, 0.6667, 0.5434], ["N", 0.8333, 0.1667, 0.5434], ["Ga", 0.0, 0.5, 0.5006], ["Ga", 0.1667, 0.8333, 0.5006], ["Ga", 0.0, 0.0, 0.5006], ["Ga", 0.1667, 0.3333, 0.5006], ["Ga", 0.3333, 0.6667, 0.5006], ["Ga", 0.3333, 0.1667, 0.5006], ["Ga", 0.5, 0.5, 0.5006], ["Ga", 0.6667, 0.8333, 0.5006], ["Ga", 0.5, 0.0, 0.5006], ["Ga", 0.6667, 0.3333, 0.5006], ["Ga", 0.8333, 0.6667, 0.5006], ["Ga", 0.8333, 0.1667, 0.5006], ["N", 0.1667, 0.6667, 0.4866], ["N", 0.3333, 1.0, 0.4866], ["N", 0.1667, 0.1667, 0.4866], ["N", 0.3333, 0.5, 0.4866], ["N", 0.5, 0.8333, 0.4866], ["N", 0.5, 0.3333, 0.4866], ["N", 0.6667, 0.6667, 0.4866], ["N", 0.8333, 1.0, 0.4866], ["N", 0.6667, 0.1667, 0.4866], ["N", 0.8333, 0.5, 0.4866], ["N", 0.0, 0.8333, 0.4866], ["N", 1.0, 0.3333, 0.4866], ["Ga", 0.1667, 0.6667, 0.4437], ["Ga", 0.3333, 1.0, 0.4437], ["Ga", 0.1667, 0.1667, 0.4437], ["Ga", 0.3333, 0.5, 0.4437], ["Ga", 0.5, 0.8333, 0.4437], ["Ga", 0.5, 0.3333, 0.4437], ["Ga", 0.6667, 0.6667, 0.4437], ["Ga", 0.8333, 1.0, 0.4437], ["Ga", 0.6667, 0.1667, 0.4437], ["Ga", 0.8333, 0.5, 0.4437], ["Ga", 0.0, 0.8333, 0.4437], ["Ga", 1.0, 0.3333, 0.4437], ["N", 0.0, 0.5, 0.4297], ["N", 0.1667, 0.8333, 0.4297], ["N", 0.0, 0.0, 0.4297], ["N", 0.1667, 0.3333, 0.4297], ["N", 0.3333, 0.6667, 0.4297], ["N", 0.3333, 0.1667, 0.4297], ["N", 0.5, 0.5, 0.4297], ["N", 0.6667, 0.8333, 0.4297], ["N", 0.5, 0.0, 0.4297], ["N", 0.6667, 0.3333, 0.4297], ["N", 0.8333, 0.6667, 0.4297], ["N", 0.8333, 0.1667, 0.4297], ["Ga", 0.0, 0.5, 0.3869], ["Ga", 0.1667, 0.8333, 0.3869], ["Ga", 0.0, 0.0, 0.3869], ["Ga", 0.1667, 0.3333, 0.3869], ["Ga", 0.3333, 0.6667, 0.3869], ["Ga", 0.3333, 0.1667, 0.3869], ["Ga", 0.5, 0.5, 0.3869], ["Ga", 0.6667, 0.8333, 0.3869], ["Ga", 0.5, 0.0, 0.3869], ["Ga", 0.6667, 0.3333, 0.3869], ["Ga", 0.8333, 0.6667, 0.3869], ["Ga", 0.8333, 0.1667, 0.3869], ["N", 0.1667, 0.6667, 0.3728], ["N", 0.3333, 1.0, 0.3728], ["N", 0.1667, 0.1667, 0.3728], ["N", 0.3333, 0.5, 0.3728], ["N", 0.5, 0.8333, 0.3728], ["N", 0.5, 0.3333, 0.3728], ["N", 0.6667, 0.6667, 0.3728], ["N", 0.8333, 1.0, 0.3728], ["N", 0.6667, 0.1667, 0.3728], ["N", 0.8333, 0.5, 0.3728], ["N", 0.0, 0.8333, 0.3728], ["N", 1.0, 0.3333, 0.3728], ["H", 0.3333, 1.0, 0.3505], ["H", 0.1667, 0.1667, 0.3505], ["H", 0.3333, 0.5, 0.3505], ["H", 0.5, 0.8333, 0.3505], ["H", 0.6667, 0.6667, 0.3505], ["H", 0.6667, 0.1667, 0.3505], ["H", 0.8333, 0.5, 0.3505], ["H", 0.0, 0.8333, 0.3505], ["H", 1.0, 0.3333, 0.3505], ["Ga", 0.0002, 0.5018, 0.9995], ["Ga", 0.1695, 0.8376, 0.9994], ["Ga", 0.9973, 0.0041, 0.0009], ["Ga", 0.1658, 0.3373, 0.9989], ["Ga", 0.3352, 0.6717, 0.999], ["Ga", 0.3312, 0.1673, 0.9991], ["Ga", 0.5028, 0.5033, 0.9998], ["Ga", 0.6654, 0.8346, 0.001], ["Ga", 0.5011, 0.0049, 0.0017], ["Ga", 0.67, 0.3355, 0.0005], ["Ga", 0.8348, 0.6683, 0.0016], ["Ga", 0.8337, 0.1693, 0.0021], ["N", 0.1678, 0.6698, 0.0128], ["N", 0.3333, 0.0038, 0.0144], ["N", 0.1664, 0.1717, 0.0138], ["N", 0.3338, 0.5035, 0.0129], ["N", 0.4976, 0.8358, 0.0144], ["N", 0.5002, 0.3342, 0.0127], ["N", 0.667, 0.6676, 0.0146], ["N", 0.8311, 0.0006, 0.0148], ["N", 0.6674, 0.1693, 0.0153], ["N", 0.8356, 0.5003, 0.0151], ["N", 0.0032, 0.8388, 0.0137], ["N", 0.0021, 0.3371, 0.0141], ["Ga", 0.167, 0.6671, 0.0562], ["Ga", 0.3331, 0.0006, 0.0569], ["Ga", 0.167, 0.1678, 0.0565], ["Ga", 0.3332, 0.5005, 0.0562], ["Ga", 0.4993, 0.8333, 0.0569], ["Ga", 0.5, 0.3333, 0.0562], ["Ga", 0.6666, 0.6665, 0.057], ["Ga", 0.833, 0.9998, 0.0572], ["Ga", 0.6668, 0.1672, 0.0574], ["Ga", 0.8339, 0.4996, 0.0571], ["Ga", 0.0009, 0.8342, 0.0567], ["Ga", 0.0009, 0.3344, 0.0568], ["N", 0.0, 0.5, 0.0709], ["N", 0.1667, 0.8333, 0.0709], ["N", 0.0, 0.0, 0.0709], ["N", 0.1667, 0.3333, 0.0709], ["N", 0.3333, 0.6667, 0.0709], ["N", 0.3333, 0.1667, 0.0709], ["N", 0.5, 0.5, 0.0709], ["N", 0.6667, 0.8333, 0.0709], ["N", 0.5, 0.0, 0.0709], ["N", 0.6667, 0.3333, 0.0709], ["N", 0.8333, 0.6667, 0.0709], ["N", 0.8333, 0.1667, 0.0709], ["Ga", 0.0, 0.5, 0.1137], ["Ga", 0.1667, 0.8333, 0.1137], ["Ga", 0.0, 0.0, 0.1137], ["Ga", 0.1667, 0.3333, 0.1137], ["Ga", 0.3333, 0.6667, 0.1137], ["Ga", 0.3333, 0.1667, 0.1137], ["Ga", 0.5, 0.5, 0.1137], ["Ga", 0.6667, 0.8333, 0.1137], ["Ga", 0.5, 0.0, 0.1137], ["Ga", 0.6667, 0.3333, 0.1137], ["Ga", 0.8333, 0.6667, 0.1137], ["Ga", 0.8333, 0.1667, 0.1137], ["N", 0.1667, 0.6667, 0.1277], ["N", 0.3333, 1.0, 0.1277], ["N", 0.1667, 0.1667, 0.1277], ["N", 0.3333, 0.5, 0.1277], ["N", 0.5, 0.8333, 0.1277], ["N", 0.5, 0.3333, 0.1277], ["N", 0.6667, 0.6667, 0.1277], ["N", 0.8333, 1.0, 0.1277], ["N", 0.6667, 0.1667, 0.1277], ["N", 0.8333, 0.5, 0.1277], ["N", 0.0, 0.8333, 0.1277], ["N", 1.0, 0.3333, 0.1277], ["Ga", 0.1667, 0.6667, 0.1706], ["Ga", 0.3333, 1.0, 0.1706], ["Ga", 0.1667, 0.1667, 0.1706], ["Ga", 0.3333, 0.5, 0.1706], ["Ga", 0.5, 0.8333, 0.1706], ["Ga", 0.5, 0.3333, 0.1706], ["Ga", 0.6667, 0.6667, 0.1706], ["Ga", 0.8333, 1.0, 0.1706], ["Ga", 0.6667, 0.1667, 0.1706], ["Ga", 0.8333, 0.5, 0.1706], ["Ga", 0.0, 0.8333, 0.1706], ["Ga", 1.0, 0.3333, 0.1706], ["N", 0.0, 0.5, 0.1846], ["N", 0.1667, 0.8333, 0.1846], ["N", 0.0, 0.0, 0.1846], ["N", 0.1667, 0.3333, 0.1846], ["N", 0.3333, 0.6667, 0.1846], ["N", 0.3333, 0.1667, 0.1846], ["N", 0.5, 0.5, 0.1846], ["N", 0.6667, 0.8333, 0.1846], ["N", 0.5, 0.0, 0.1846], ["N", 0.6667, 0.3333, 0.1846], ["N", 0.8333, 0.6667, 0.1846], ["N", 0.8333, 0.1667, 0.1846], ["Ga", 0.0, 0.5, 0.2275], ["Ga", 0.1667, 0.8333, 0.2275], ["Ga", 0.0, 0.0, 0.2275], ["Ga", 0.1667, 0.3333, 0.2275], ["Ga", 0.3333, 0.6667, 0.2275], ["Ga", 0.3333, 0.1667, 0.2275], ["Ga", 0.5, 0.5, 0.2275], ["Ga", 0.6667, 0.8333, 0.2275], ["Ga", 0.5, 0.0, 0.2275], ["Ga", 0.6667, 0.3333, 0.2275], ["Ga", 0.8333, 0.6667, 0.2275], ["Ga", 0.8333, 0.1667, 0.2275], ["N", 0.1667, 0.6667, 0.2415], ["N", 0.3333, 1.0, 0.2415], ["N", 0.1667, 0.1667, 0.2415], ["N", 0.3333, 0.5, 0.2415], ["N", 0.5, 0.8333, 0.2415], ["N", 0.5, 0.3333, 0.2415], ["N", 0.6667, 0.6667, 0.2415], ["N", 0.8333, 1.0, 0.2415], ["N", 0.6667, 0.1667, 0.2415], ["N", 0.8333, 0.5, 0.2415], ["N", 0.0, 0.8333, 0.2415], ["N", 1.0, 0.3333, 0.2415], ["H", 0.3333, 1.0, 0.2638], ["H", 0.1667, 0.1667, 0.2638], ["H", 0.3333, 0.5, 0.2638], ["H", 0.5, 0.8333, 0.2638], ["H", 0.6667, 0.6667, 0.2638], ["H", 0.6667, 0.1667, 0.2638], ["H", 0.8333, 0.5, 0.2638], ["H", 0.0, 0.8333, 0.2638], ["H", 1.0, 0.3333, 0.2638], ["In", 0.9291, 0.9342, 0.8286], ["O", 0.5177, 0.004, 0.6547], ["O", 0.2536, 0.2734, 0.8458], ["O", 0.1623, 0.001, 0.8377], ["In", 0.543, 0.1452, 0.6848], ["O", 0.2308, 0.3794, 0.7816], ["O", 0.695, 0.1425, 0.7143], ["O", 0.0099, 0.5068, 0.9583], ["O", 0.2446, 0.7218, 0.9049], ["O", 0.7078, 0.5496, 0.9101], ["O", 0.0186, 0.3736, 0.8369], ["Hf", 0.8325, 0.8141, 0.681], ["O", 0.5348, 0.8682, 0.8511], ["O", 0.8542, 0.9333, 0.8708], ["In", 0.9905, 0.8642, 0.7504], ["O", 0.937, 0.7301, 0.8592], ["Hf", 0.8531, 0.4972, 0.6686], ["O", 0.0064, 0.3255, 0.7085], ["Hf", 0.316, 0.808, 0.7314], ["O", 0.3051, 0.5817, 0.839], ["O", 0.0039, 0.8521, 0.7052], ["O", 0.8265, 0.9766, 0.7027], ["O", 0.818, 0.1264, 0.9083], ["Hf", 0.3856, 0.5452, 0.7565], ["O", 0.502, 0.95, 0.7532], ["Hf", 0.1301, 0.9859, 0.9365], ["O", 0.3294, 0.6354, 0.6562], ["O", 0.3369, 0.9842, 0.7084], ["O", 0.1757, 0.6517, 0.7067], ["O", 0.15, 0.0393, 0.7773], ["Hf", 0.6647, 0.4807, 0.7284], ["O", 0.0557, 0.3642, 0.8994], ["Hf", 0.0869, 0.7593, 0.8875], ["O", 0.5652, 0.7394, 0.7511], ["In", 0.3306, 0.3339, 0.9338], ["Hf", 0.8416, 0.3002, 0.7377], ["O", 0.8346, 0.4585, 0.7103], ["O", 0.82, 0.8985, 0.7586], ["O", 0.5523, 0.0036, 0.9062], ["Hf", 0.2157, 0.2115, 0.8009], ["O", 0.4803, 0.495, 0.6556], ["O", 0.0208, 0.4981, 0.6536], ["O", 0.3407, 0.5045, 0.7083], ["Hf", 0.6824, 0.1616, 0.9353], ["O", 0.6715, 0.3248, 0.7558], ["O", 0.8428, 0.6622, 0.6539], ["In", 0.7766, 0.7292, 0.8864], ["O", 0.8129, 0.6504, 0.7503], ["O", 0.5323, 0.485, 0.7555], ["O", 0.9884, 0.9858, 0.656], ["Hf", 0.6788, 0.9457, 0.7361], ["O", 0.9872, 0.5616, 0.9037], ["Hf", 0.8294, 0.5088, 0.9361], ["O", 0.5133, 0.0298, 0.9615], ["O", 0.9514, 0.3896, 0.7805], ["In", 0.9925, 0.1794, 0.933], ["O", 0.4127, 0.2296, 0.7919], ["In", 0.8983, 0.6078, 0.8221], ["In", 0.3518, 0.3219, 0.6819], ["Hf", 0.6936, 0.9681, 0.8811], ["O", 0.1482, 0.1463, 0.9087], ["O", 0.4752, 0.1838, 0.8556], ["O", 0.6685, 0.8013, 0.6545], ["O", 0.6332, 0.8103, 0.9622], ["In", 0.3679, 0.894, 0.9311], ["O", 0.4845, 0.6028, 0.7974], ["Hf", 0.6945, 0.7049, 0.7778], ["O", 0.52, 0.3131, 0.7031], ["O", 0.9972, 0.1326, 0.8106], ["O", 0.2766, 0.6451, 0.7637], ["O", 0.1569, 0.8438, 0.6534], ["Hf", 0.2853, 0.1378, 0.8715], ["O", 0.6569, 0.1853, 0.8038], ["Hf", 0.8683, 0.2135, 0.8052], ["O", 0.4937, 0.8151, 0.7065], ["In", 0.4923, 0.1126, 0.7689], ["O", 0.6947, 0.3333, 0.9601], ["O", 0.8027, 0.1308, 0.7634], ["O", 0.1624, 0.329, 0.658], ["O", 0.1108, 0.685, 0.8184], ["O", 0.3007, 0.1575, 0.9588], ["Hf", 0.1553, 0.5374, 0.9271], ["O", 0.1751, 0.831, 0.7578], ["Hf", 0.1878, 0.9827, 0.6826], ["O", 0.3341, 0.1503, 0.6557], ["Hf", 0.1788, 0.8844, 0.8001], ["O", 0.7688, 0.4164, 0.8461], ["O", 0.9836, 0.8129, 0.9141], ["Hf", 0.1661, 0.5003, 0.6843], ["O", 0.3247, 0.5104, 0.9105], ["In", 0.6101, 0.3986, 0.8764], ["O", 0.1949, 0.866, 0.9587], ["O", 0.9955, 0.0173, 0.96], ["Hf", 0.9857, 0.1554, 0.6826], ["Hf", 0.5031, 0.673, 0.6809], ["O", 0.7329, 0.3186, 0.9054], ["O", 0.5907, 0.5777, 0.8601], ["Hf", 0.5049, 0.668, 0.9361], ["In", 0.1585, 0.5318, 0.8017], ["O", 0.421, 0.2982, 0.8983], ["O", 0.2476, 0.9661, 0.8995], ["O", 0.9534, 0.8017, 0.799], ["O", 0.4893, 0.5034, 0.9587], ["O", 0.3792, 0.9639, 0.8061], ["In", 0.62, 0.3554, 0.8034], ["O", 0.337, 0.6781, 0.9562], ["O", 0.8349, 0.1743, 0.962], ["O", 0.6895, 0.3322, 0.6537], ["O", 0.7146, 0.8131, 0.8169], ["O", 0.8691, 0.1698, 0.6532], ["In", 0.5336, 0.0476, 0.8373], ["In", 0.2037, 0.4123, 0.8654], ["O", 0.8432, 0.6477, 0.963], ["O", 0.7629, 0.1326, 0.8493], ["O", 0.1651, 0.1525, 0.6989], ["O", 0.6201, 0.7776, 0.9019], ["In", 0.8752, 0.3322, 0.8726], ["Hf", 0.5217, 0.682, 0.8364], ["O", 0.1608, 0.3491, 0.957], ["O", 0.6651, 0.6464, 0.7006], ["O", 0.7085, 0.5589, 0.8057]]}, "structure_after_r2scan": {"lattice_angstrom": [[9.567, 5.524, 0.0], [-9.567, 5.524, 0.0], [0.0, 0.0, 45.674]], "sites_fractional": [["Ga", 0.007, 0.4981, 0.6115], ["Ga", 0.1668, 0.8336, 0.6144], ["Ga", 0.997, 0.9968, 0.6149], ["Ga", 0.1647, 0.3305, 0.6162], ["Ga", 0.3325, 0.663, 0.6151], ["Ga", 0.3313, 0.1599, 0.6146], ["Ga", 0.4962, 0.4961, 0.6153], ["Ga", 0.6653, 0.8308, 0.6141], ["Ga", 0.4996, 0.9984, 0.6156], ["Ga", 0.6638, 0.3253, 0.6127], ["Ga", 0.8333, 0.6681, 0.6121], ["Ga", 0.8327, 0.1637, 0.6145], ["N", 0.1698, 0.6679, 0.6003], ["N", 0.3337, 0.9977, 0.5997], ["N", 0.1647, 0.1643, 0.6015], ["N", 0.3298, 0.4955, 0.6005], ["N", 0.4982, 0.8293, 0.6011], ["N", 0.4984, 0.3302, 0.601], ["N", 0.6634, 0.6618, 0.6002], ["N", 0.8313, 0.9957, 0.6002], ["N", 0.6677, 0.1629, 0.5996], ["N", 0.8354, 0.4985, 0.601], ["N", 0.9991, 0.8333, 0.5996], ["N", 0.0014, 0.3302, 0.5997], ["Ga", 0.1683, 0.668, 0.5575], ["Ga", 0.3339, 0.0, 0.5576], ["Ga", 0.1663, 0.1667, 0.5583], ["Ga", 0.3324, 0.4992, 0.558], ["Ga", 0.4996, 0.833, 0.5581], ["Ga", 0.4992, 0.333, 0.5579], ["Ga", 0.6655, 0.6659, 0.5575], ["Ga", 0.8332, 0.9994, 0.5577], ["Ga", 0.6667, 0.1653, 0.5574], ["Ga", 0.8336, 0.4998, 0.5574], ["Ga", 0.0005, 0.8343, 0.5573], ["Ga", 0.0006, 0.3321, 0.5573], ["N", 0.0, 0.5, 0.5434], ["N", 0.1667, 0.8333, 0.5434], ["N", 0.0, 0.0, 0.5434], ["N", 0.1667, 0.3333, 0.5434], ["N", 0.3333, 0.6667, 0.5434], ["N", 0.3333, 0.1667, 0.5434], ["N", 0.5, 0.5, 0.5434], ["N", 0.6667, 0.8333, 0.5434], ["N", 0.5, 0.0, 0.5434], ["N", 0.6667, 0.3333, 0.5434], ["N", 0.8333, 0.6667, 0.5434], ["N", 0.8333, 0.1667, 0.5434], ["Ga", 0.0, 0.5, 0.5006], ["Ga", 0.1667, 0.8333, 0.5006], ["Ga", 0.0, 0.0, 0.5006], ["Ga", 0.1667, 0.3333, 0.5006], ["Ga", 0.3333, 0.6667, 0.5006], ["Ga", 0.3333, 0.1667, 0.5006], ["Ga", 0.5, 0.5, 0.5006], ["Ga", 0.6667, 0.8333, 0.5006], ["Ga", 0.5, 0.0, 0.5006], ["Ga", 0.6667, 0.3333, 0.5006], ["Ga", 0.8333, 0.6667, 0.5006], ["Ga", 0.8333, 0.1667, 0.5006], ["N", 0.1667, 0.6667, 0.4866], ["N", 0.3333, 1.0, 0.4866], ["N", 0.1667, 0.1667, 0.4866], ["N", 0.3333, 0.5, 0.4866], ["N", 0.5, 0.8333, 0.4866], ["N", 0.5, 0.3333, 0.4866], ["N", 0.6667, 0.6667, 0.4866], ["N", 0.8333, 1.0, 0.4866], ["N", 0.6667, 0.1667, 0.4866], ["N", 0.8333, 0.5, 0.4866], ["N", 0.0, 0.8333, 0.4866], ["N", 1.0, 0.3333, 0.4866], ["Ga", 0.1667, 0.6667, 0.4437], ["Ga", 0.3333, 1.0, 0.4437], ["Ga", 0.1667, 0.1667, 0.4437], ["Ga", 0.3333, 0.5, 0.4437], ["Ga", 0.5, 0.8333, 0.4437], ["Ga", 0.5, 0.3333, 0.4437], ["Ga", 0.6667, 0.6667, 0.4437], ["Ga", 0.8333, 1.0, 0.4437], ["Ga", 0.6667, 0.1667, 0.4437], ["Ga", 0.8333, 0.5, 0.4437], ["Ga", 0.0, 0.8333, 0.4437], ["Ga", 1.0, 0.3333, 0.4437], ["N", 0.0, 0.5, 0.4297], ["N", 0.1667, 0.8333, 0.4297], ["N", 0.0, 0.0, 0.4297], ["N", 0.1667, 0.3333, 0.4297], ["N", 0.3333, 0.6667, 0.4297], ["N", 0.3333, 0.1667, 0.4297], ["N", 0.5, 0.5, 0.4297], ["N", 0.6667, 0.8333, 0.4297], ["N", 0.5, 0.0, 0.4297], ["N", 0.6667, 0.3333, 0.4297], ["N", 0.8333, 0.6667, 0.4297], ["N", 0.8333, 0.1667, 0.4297], ["Ga", 0.0, 0.5, 0.3869], ["Ga", 0.1667, 0.8333, 0.3869], ["Ga", 0.0, 0.0, 0.3869], ["Ga", 0.1667, 0.3333, 0.3869], ["Ga", 0.3333, 0.6667, 0.3869], ["Ga", 0.3333, 0.1667, 0.3869], ["Ga", 0.5, 0.5, 0.3869], ["Ga", 0.6667, 0.8333, 0.3869], ["Ga", 0.5, 0.0, 0.3869], ["Ga", 0.6667, 0.3333, 0.3869], ["Ga", 0.8333, 0.6667, 0.3869], ["Ga", 0.8333, 0.1667, 0.3869], ["N", 0.1667, 0.6667, 0.3728], ["N", 0.3333, 1.0, 0.3728], ["N", 0.1667, 0.1667, 0.3728], ["N", 0.3333, 0.5, 0.3728], ["N", 0.5, 0.8333, 0.3728], ["N", 0.5, 0.3333, 0.3728], ["N", 0.6667, 0.6667, 0.3728], ["N", 0.8333, 1.0, 0.3728], ["N", 0.6667, 0.1667, 0.3728], ["N", 0.8333, 0.5, 0.3728], ["N", 0.0, 0.8333, 0.3728], ["N", 1.0, 0.3333, 0.3728], ["H", 0.3333, 1.0, 0.3505], ["H", 0.1667, 0.1667, 0.3505], ["H", 0.3333, 0.5, 0.3505], ["H", 0.5, 0.8333, 0.3505], ["H", 0.6667, 0.6667, 0.3505], ["H", 0.6667, 0.1667, 0.3505], ["H", 0.8333, 0.5, 0.3505], ["H", 0.0, 0.8333, 0.3505], ["H", 1.0, 0.3333, 0.3505], ["Ga", 0.0013, 0.5019, 0.9995], ["Ga", 0.1692, 0.8367, 0.0001], ["Ga", 0.9973, 0.0045, 0.0011], ["Ga", 0.1657, 0.337, 0.9988], ["Ga", 0.3358, 0.6719, 0.9982], ["Ga", 0.3306, 0.1668, 0.9994], ["Ga", 0.5028, 0.5029, 0.9996], ["Ga", 0.6653, 0.8342, 0.0001], ["Ga", 0.5015, 0.0056, 0.0017], ["Ga", 0.6709, 0.336, 0.0002], ["Ga", 0.8373, 0.6701, 0.001], ["Ga", 0.8337, 0.1692, 0.0019], ["N", 0.169, 0.6693, 0.013], ["N", 0.3339, 0.0038, 0.0145], ["N", 0.1662, 0.172, 0.014], ["N", 0.3344, 0.5041, 0.0126], ["N", 0.4982, 0.8358, 0.0139], ["N", 0.5007, 0.3344, 0.0126], ["N", 0.6681, 0.6677, 0.014], ["N", 0.8302, 0.0002, 0.0146], ["N", 0.6682, 0.17, 0.0152], ["N", 0.8365, 0.5015, 0.0148], ["N", 0.004, 0.8399, 0.0141], ["N", 0.0019, 0.3368, 0.0141], ["Ga", 0.1672, 0.667, 0.0563], ["Ga", 0.3332, 0.0007, 0.0569], ["Ga", 0.1668, 0.1678, 0.0566], ["Ga", 0.3332, 0.5006, 0.0561], ["Ga", 0.4993, 0.8332, 0.0567], ["Ga", 0.5001, 0.3333, 0.0562], ["Ga", 0.6669, 0.6666, 0.0567], ["Ga", 0.8327, 0.9996, 0.0571], ["Ga", 0.6669, 0.1673, 0.0574], ["Ga", 0.834, 0.4999, 0.0569], ["Ga", 0.0008, 0.8343, 0.0568], ["Ga", 0.0009, 0.3342, 0.0568], ["N", 0.0, 0.5, 0.0709], ["N", 0.1667, 0.8333, 0.0709], ["N", 0.0, 0.0, 0.0709], ["N", 0.1667, 0.3333, 0.0709], ["N", 0.3333, 0.6667, 0.0709], ["N", 0.3333, 0.1667, 0.0709], ["N", 0.5, 0.5, 0.0709], ["N", 0.6667, 0.8333, 0.0709], ["N", 0.5, 0.0, 0.0709], ["N", 0.6667, 0.3333, 0.0709], ["N", 0.8333, 0.6667, 0.0709], ["N", 0.8333, 0.1667, 0.0709], ["Ga", 0.0, 0.5, 0.1137], ["Ga", 0.1667, 0.8333, 0.1137], ["Ga", 0.0, 0.0, 0.1137], ["Ga", 0.1667, 0.3333, 0.1137], ["Ga", 0.3333, 0.6667, 0.1137], ["Ga", 0.3333, 0.1667, 0.1137], ["Ga", 0.5, 0.5, 0.1137], ["Ga", 0.6667, 0.8333, 0.1137], ["Ga", 0.5, 0.0, 0.1137], ["Ga", 0.6667, 0.3333, 0.1137], ["Ga", 0.8333, 0.6667, 0.1137], ["Ga", 0.8333, 0.1667, 0.1137], ["N", 0.1667, 0.6667, 0.1277], ["N", 0.3333, 1.0, 0.1277], ["N", 0.1667, 0.1667, 0.1277], ["N", 0.3333, 0.5, 0.1277], ["N", 0.5, 0.8333, 0.1277], ["N", 0.5, 0.3333, 0.1277], ["N", 0.6667, 0.6667, 0.1277], ["N", 0.8333, 1.0, 0.1277], ["N", 0.6667, 0.1667, 0.1277], ["N", 0.8333, 0.5, 0.1277], ["N", 0.0, 0.8333, 0.1277], ["N", 1.0, 0.3333, 0.1277], ["Ga", 0.1667, 0.6667, 0.1706], ["Ga", 0.3333, 1.0, 0.1706], ["Ga", 0.1667, 0.1667, 0.1706], ["Ga", 0.3333, 0.5, 0.1706], ["Ga", 0.5, 0.8333, 0.1706], ["Ga", 0.5, 0.3333, 0.1706], ["Ga", 0.6667, 0.6667, 0.1706], ["Ga", 0.8333, 1.0, 0.1706], ["Ga", 0.6667, 0.1667, 0.1706], ["Ga", 0.8333, 0.5, 0.1706], ["Ga", 0.0, 0.8333, 0.1706], ["Ga", 1.0, 0.3333, 0.1706], ["N", 0.0, 0.5, 0.1846], ["N", 0.1667, 0.8333, 0.1846], ["N", 0.0, 0.0, 0.1846], ["N", 0.1667, 0.3333, 0.1846], ["N", 0.3333, 0.6667, 0.1846], ["N", 0.3333, 0.1667, 0.1846], ["N", 0.5, 0.5, 0.1846], ["N", 0.6667, 0.8333, 0.1846], ["N", 0.5, 0.0, 0.1846], ["N", 0.6667, 0.3333, 0.1846], ["N", 0.8333, 0.6667, 0.1846], ["N", 0.8333, 0.1667, 0.1846], ["Ga", 0.0, 0.5, 0.2275], ["Ga", 0.1667, 0.8333, 0.2275], ["Ga", 0.0, 0.0, 0.2275], ["Ga", 0.1667, 0.3333, 0.2275], ["Ga", 0.3333, 0.6667, 0.2275], ["Ga", 0.3333, 0.1667, 0.2275], ["Ga", 0.5, 0.5, 0.2275], ["Ga", 0.6667, 0.8333, 0.2275], ["Ga", 0.5, 0.0, 0.2275], ["Ga", 0.6667, 0.3333, 0.2275], ["Ga", 0.8333, 0.6667, 0.2275], ["Ga", 0.8333, 0.1667, 0.2275], ["N", 0.1667, 0.6667, 0.2415], ["N", 0.3333, 1.0, 0.2415], ["N", 0.1667, 0.1667, 0.2415], ["N", 0.3333, 0.5, 0.2415], ["N", 0.5, 0.8333, 0.2415], ["N", 0.5, 0.3333, 0.2415], ["N", 0.6667, 0.6667, 0.2415], ["N", 0.8333, 1.0, 0.2415], ["N", 0.6667, 0.1667, 0.2415], ["N", 0.8333, 0.5, 0.2415], ["N", 0.0, 0.8333, 0.2415], ["N", 1.0, 0.3333, 0.2415], ["H", 0.3333, 1.0, 0.2638], ["H", 0.1667, 0.1667, 0.2638], ["H", 0.3333, 0.5, 0.2638], ["H", 0.5, 0.8333, 0.2638], ["H", 0.6667, 0.6667, 0.2638], ["H", 0.6667, 0.1667, 0.2638], ["H", 0.8333, 0.5, 0.2638], ["H", 0.0, 0.8333, 0.2638], ["H", 1.0, 0.3333, 0.2638], ["In", 0.8994, 0.9365, 0.8161], ["O", 0.5065, 0.9987, 0.6544], ["O", 0.2331, 0.2483, 0.8461], ["O", 0.1822, 0.9361, 0.8506], ["In", 0.5395, 0.141, 0.6847], ["O", 0.2127, 0.3813, 0.7782], ["O", 0.6978, 0.1376, 0.7123], ["O", 0.0133, 0.507, 0.9585], ["O", 0.2467, 0.7256, 0.9031], ["O", 0.7129, 0.5619, 0.9118], ["O", 0.0081, 0.3733, 0.8373], ["Hf", 0.8274, 0.8131, 0.6815], ["O", 0.5289, 0.8582, 0.8504], ["O", 0.8456, 0.9268, 0.8628], ["In", 0.9801, 0.8412, 0.7511], ["O", 0.9244, 0.6944, 0.86], ["Hf", 0.8475, 0.4965, 0.6677], ["O", 0.0028, 0.3278, 0.7081], ["Hf", 0.3134, 0.8151, 0.7322], ["O", 0.2936, 0.564, 0.8382], ["O", 0.9989, 0.8488, 0.7054], ["O", 0.823, 0.9737, 0.7045], ["O", 0.8174, 0.1213, 0.9074], ["Hf", 0.3767, 0.5472, 0.7551], ["O", 0.5002, 0.9589, 0.7526], ["Hf", 0.1272, 0.9778, 0.938], ["O", 0.3252, 0.637, 0.656], ["O", 0.3311, 0.9854, 0.708], ["O", 0.1759, 0.6571, 0.707], ["O", 0.1255, 0.0278, 0.7916], ["Hf", 0.6537, 0.4668, 0.7276], ["O", 0.0516, 0.3612, 0.9], ["Hf", 0.1, 0.7746, 0.8834], ["O", 0.5607, 0.7409, 0.7534], ["In", 0.3262, 0.3305, 0.9345], ["Hf", 0.8329, 0.2979, 0.7364], ["O", 0.8314, 0.4582, 0.709], ["O", 0.8226, 0.8917, 0.7628], ["O", 0.5539, 0.0011, 0.9057], ["Hf", 0.2079, 0.2253, 0.8014], ["O", 0.4756, 0.4966, 0.6553], ["O", 0.0167, 0.4993, 0.6534], ["O", 0.3343, 0.5055, 0.7079], ["Hf", 0.682, 0.1589, 0.9353], ["O", 0.6595, 0.3105, 0.751], ["O", 0.8381, 0.6627, 0.6537], ["In", 0.7871, 0.734, 0.8836], ["O", 0.8035, 0.6396, 0.7486], ["O", 0.5207, 0.4852, 0.752], ["O", 0.9837, 0.985, 0.6563], ["Hf", 0.6735, 0.9441, 0.7375], ["O", 0.9917, 0.565, 0.9041], ["Hf", 0.8383, 0.5156, 0.9363], ["O", 0.5142, 0.0307, 0.9615], ["O", 0.9396, 0.3962, 0.7801], ["In", 0.992, 0.1772, 0.933], ["O", 0.3944, 0.2353, 0.7909], ["In", 0.8828, 0.5855, 0.8211], ["In", 0.3427, 0.322, 0.6812], ["Hf", 0.6943, 0.9641, 0.8795], ["O", 0.1469, 0.1432, 0.9089], ["O", 0.4684, 0.1869, 0.8536], ["O", 0.6652, 0.8037, 0.6545], ["O", 0.6333, 0.8075, 0.9612], ["In", 0.369, 0.8913, 0.9314], ["O", 0.4683, 0.5759, 0.7975], ["Hf", 0.6785, 0.6793, 0.7771], ["O", 0.5135, 0.3109, 0.7005], ["O", 0.9844, 0.1476, 0.8089], ["O", 0.276, 0.654, 0.764], ["O", 0.1525, 0.8443, 0.6533], ["Hf", 0.2794, 0.1255, 0.8744], ["O", 0.6431, 0.1916, 0.8047], ["Hf", 0.8521, 0.2236, 0.8051], ["O", 0.4904, 0.814, 0.7078], ["In", 0.4917, 0.124, 0.7697], ["O", 0.7007, 0.337, 0.9601], ["O", 0.7925, 0.1304, 0.764], ["O", 0.1575, 0.3287, 0.6579], ["O", 0.1008, 0.6712, 0.8177], ["O", 0.2976, 0.155, 0.9595], ["Hf", 0.1541, 0.5418, 0.926], ["O", 0.1734, 0.8447, 0.7594], ["Hf", 0.1807, 0.9828, 0.6823], ["O", 0.3224, 0.149, 0.655], ["Hf", 0.1707, 0.8733, 0.8045], ["O", 0.7535, 0.4052, 0.8484], ["O", 0.9917, 0.8288, 0.9097], ["Hf", 0.1618, 0.504, 0.6844], ["O", 0.3225, 0.5071, 0.9097], ["In", 0.6125, 0.4012, 0.8815], ["O", 0.1917, 0.859, 0.9596], ["O", 0.9922, 0.0145, 0.9603], ["Hf", 0.9781, 0.155, 0.6834], ["Hf", 0.4998, 0.6751, 0.6806], ["O", 0.7323, 0.3189, 0.9063], ["O", 0.5812, 0.5584, 0.8584], ["Hf", 0.5083, 0.6652, 0.9348], ["In", 0.1504, 0.5261, 0.8005], ["O", 0.4194, 0.2883, 0.9], ["O", 0.2625, 0.9767, 0.9048], ["O", 0.9406, 0.7811, 0.8001], ["O", 0.4893, 0.5019, 0.9584], ["O", 0.3753, 0.9679, 0.8048], ["In", 0.5721, 0.3357, 0.8172], ["O", 0.3399, 0.6796, 0.955], ["O", 0.8336, 0.1712, 0.9617], ["O", 0.6868, 0.3291, 0.6532], ["O", 0.6898, 0.7895, 0.8145], ["O", 0.864, 0.1669, 0.6532], ["In", 0.5234, 0.0367, 0.8373], ["In", 0.1922, 0.3999, 0.8658], ["O", 0.8631, 0.6626, 0.9625], ["O", 0.7505, 0.1292, 0.8489], ["O", 0.1578, 0.1525, 0.6993], ["O", 0.625, 0.7733, 0.9001], ["In", 0.8705, 0.3298, 0.8734], ["Hf", 0.509, 0.6646, 0.8362], ["O", 0.1597, 0.3461, 0.9572], ["O", 0.6594, 0.6482, 0.7002], ["O", 0.6958, 0.5254, 0.801]]}, "definitions": "The barrier for holes is the channel's valence edge less the insulator's, and that for electrons is the insulator's conduction edge less the channel's. By our own rule, the glass's valence edge passes over one filled level for every 20 anions, which in oxides usually puts it 0.2 to 0.7 eV under the highest, and with nitrogen can put it further. Its conduction edge passes over up to as many empty levels that are spread over fewer than ten atoms.", "run_times": ["r²SCAN and HSE06 on the channel's crystal (4 atoms): 11 s on 16 vCPUs (Intel Xeon).", "melt, quench and vibrations of the glass with PET-MAD, 6 runs (112 atoms): 2,584 to 2,791 s each on 4 vCPUs (AMD EPYC).", "r²SCAN relaxation of the glass in the DFT code, 6 runs (112 atoms): 167 to 700 s each on 16 vCPUs (AMD EPYC, Intel Xeon).", "levels of the glass in the DFT code, once with HSE06 and twice with dielectric-dependent PBE0, 6 runs (112 atoms): 450 to 1,529 s each on 16 vCPUs (AMD EPYC, Intel Xeon).", "melt and quench of the insulator on the channel with PET-MAD, 10 runs (289 atoms): 1,166 to 2,206 s each on 16 vCPUs (AMD EPYC).", "r²SCAN relaxation of the stack in the DFT code, 10 runs (379 atoms): 403 to 1,829 s each on 16 vCPUs (AMD EPYC, Intel Xeon)."]}